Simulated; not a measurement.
{"material": "amorphous Hf₅₂Zr₃₉La₉ oxide", "nominal_atomic_percent": {"Hf": 17.6, "La": 3.05, "O": 66.16, "Zr": 13.2}, "how_its_cells_were_made": "The learned potential PET-MAD-S 1.6 cooled 6 melts of about 100 atoms (starting temperature 4300 to 4500 K) at 94 to 300 K/ps, with its pressure corrected to DFT's, to 45% of their starting temperature, and then to 300 K in a few ps. VASP, in r²SCAN+rVV10 without spin, then relaxed each glass's atoms and volume at 0 K. Springs kept the hot anions from pairing. So fast a quench leaves more disorder than a real glass has, and the composition may really crystallise or unmix.", "cell": "Number 5 of 6. One cell's values scatter about the glass's.", "atoms_in_the_cell": {"Hf": 18, "La": 4, "O": 68, "Zr": 13}, "structure": {"method": "A learned potential's quench, last relaxed in r²SCAN+rVV10 by our DFT code.", "cubic_cell_side_angstrom": 10.971, "positions_angstrom": {"Hf": [[10.49, 8.09, 10.41], [8.0, 5.9, 4.55], [1.93, 2.03, 5.55], [10.37, 0.35, 0.31], [10.52, 8.01, 4.78], [10.43, 0.19, 4.4], [2.19, 1.46, 1.75], [4.83, 2.76, 0.23], [4.88, 0.84, 4.53], [7.06, 9.08, 9.93], [2.8, 3.84, 8.14], [6.13, 3.95, 8.54], [4.76, 7.31, 0.81], [10.65, 3.15, 2.93], [5.09, 0.87, 7.87], [1.99, 5.69, 3.72], [7.98, 1.44, 9.41], [1.0, 6.96, 7.43]], "La": [[4.61, 6.97, 8.15], [2.69, 9.72, 10.13], [10.22, 10.39, 7.75], [10.33, 3.93, 9.85]], "O": [[1.25, 3.87, 4.48], [9.32, 6.68, 6.0], [6.75, 5.81, 8.46], [4.33, 8.32, 6.17], [1.0, 8.61, 6.2], [3.6, 10.55, 8.1], [6.34, 2.24, 4.5], [6.27, 6.34, 5.5], [0.29, 2.12, 1.11], [3.77, 9.04, 1.41], [1.12, 3.31, 6.95], [2.84, 7.89, 3.95], [6.05, 4.31, 0.58], [1.39, 10.69, 1.24], [4.99, 8.63, 10.08], [0.65, 0.52, 6.13], [3.12, 3.28, 1.2], [6.94, 9.92, 1.12], [0.54, 7.11, 3.03], [0.41, 5.96, 0.01], [0.39, 10.05, 9.86], [2.38, 8.28, 8.25], [0.99, 4.69, 2.14], [1.09, 1.54, 3.53], [5.75, 7.62, 2.76], [9.88, 4.98, 3.78], [10.44, 7.96, 8.35], [8.07, 3.42, 9.14], [8.08, 6.02, 2.29], [8.42, 4.23, 5.9], [10.12, 2.46, 4.97], [4.3, 3.94, 9.57], [3.07, 0.19, 5.34], [9.72, 9.66, 5.56], [9.59, 7.92, 1.27], [6.27, 2.7, 6.95], [8.52, 1.11, 7.4], [3.65, 0.52, 2.83], [2.52, 5.77, 7.77], [0.84, 6.21, 5.47], [6.59, 10.82, 9.07], [9.14, 6.48, 9.97], [1.3, 8.19, 0.51], [5.9, 2.08, 9.54], [6.58, 4.58, 3.67], [1.7, 3.84, 9.83], [8.42, 0.57, 4.45], [10.55, 5.32, 7.8], [5.67, 0.13, 6.2], [3.85, 5.43, 4.56], [7.6, 8.32, 8.21], [9.68, 10.94, 2.3], [4.68, 4.63, 7.14], [8.64, 7.82, 3.85], [9.48, 4.2, 1.15], [3.22, 6.2, 1.97], [8.42, 1.21, 0.41], [10.09, 1.4, 9.52], [0.51, 9.56, 3.68], [3.44, 2.09, 7.35], [8.59, 2.62, 2.82], [9.01, 9.64, 10.33], [3.81, 2.67, 4.74], [6.03, 1.71, 1.54], [3.77, 0.85, 0.22], [6.77, 7.41, 0.36], [3.63, 6.38, 10.42], [6.06, 10.69, 3.31]], "Zr": [[8.04, 2.12, 5.73], [5.28, 3.98, 5.25], [1.79, 8.78, 2.34], [2.79, 9.55, 6.49], [5.03, 10.73, 1.52], [7.79, 0.77, 2.47], [7.48, 4.11, 1.9], [10.6, 4.45, 5.87], [10.19, 6.01, 1.78], [8.61, 6.6, 8.08], [7.68, 8.14, 2.04], [2.28, 5.14, 0.39], [4.73, 7.25, 4.47]]}}, "density": {"method": "The volume that VASP's r²SCAN+rVV10 gave after the learned potential's quench.", "known_error": "It was 4% from the measured density (root mean square) in 45 oxide glasses and dense films.", "g_per_cm3": 7.6}, "thermal_conductivity": {"method": "Calculated by the harmonic theory of Allen and Feldman, in r²SCAN+rVV10 without spin, by our plane-wave PAW DFT code. That relaxed the cell's atoms again at its volume, to 0.003 eV/Å, and found its force constants by perturbation theory, at 500 eV and Γ. They were interpolated to 4×4×4 wavevectors, with the long-ranged forces of the Born charges. A mode's diffusivity sums its couplings to the others by the heat flux, and we gave that sum's delta function a Gaussian's standard deviation of 1.1 meV, which is four spacings of the lower half of the modes. The modes have Bose–Einstein statistics, and the structure is frozen at every temperature. Anharmonicity, the long free paths of sound waves, any electrons' heat and a film's interfaces are left out.", "known_error": "It usually reads low, and it failed its check on films. For about 55 bulk oxide glasses at room temperature, it gave a median 0.8 of the measured value, and 0.65 to 1.1 for eight in ten. About a quarter of those were measured as diffusivities, which we multiplied by our own heat capacities. For 19 oxide and nitride films the median was 0.8 too, but that range was 0.5 to 1.6, and it predicted the changes between one laboratory's films no better than assuming none. In–Zn and In–Ga–Zn oxides read 0.45 to 0.75, and no oxide of Hf or Zr could be checked. Other temperatures are nearly unchecked, and the cold values can be much lower still, as Si₃N₄'s was at 100 K.", "at_300_k_w_per_m_k": 0.85, "along_x_y_and_z_at_300_k_w_per_m_k": [0.926, 0.84, 0.783], "by_temperature_w_per_m_k": {"100 K": 0.412, "150 K": 0.576, "200 K": 0.699, "250 K": 0.787, "300 K": 0.85, "400 K": 0.927, "500 K": 0.969, "600 K": 0.994}}, "dielectric_response": {"method": "Perturbation theory in r²SCAN+rVV10 by our DFT code, on a shifted 2×2×2 mesh, with the ions' part from the harmonic modes at Γ. One soft mode can dominate that part in a cell.", "known_error": "These weren't themselves checked against measurements. In 356 oxide cells both constants were a median 2% above those of a method in VASP, whose static constant erred by about 25% against measured oxides. That one was 1.6 to 1.8 times too high for five of nine films with much La or Zr, and only 0.4 to 0.6 of the four highest measured constants, those of Nb₂O₅, SrTa₂O₆, LaLuO₃ and a bismuth borate.", "electronic_dielectric_constant": 4.47, "static_dielectric_constant": 20.2, "mean_born_charges_e": {"Hf": 4.93, "La": 4.36, "O": -2.53, "Zr": 5.05}}, "notes_on_the_results": {"remarks": ["1 of the 6 melts showed Bragg peaks at first, and ended amorphous only when cooled again, faster."]}, "run_times": ["r²SCAN+rVV10 relaxation, perturbation theory with a field and Allen–Feldman sums in our DFT code (103 atoms): 812 s on 16 vCPUs (AMD EPYC)."]}